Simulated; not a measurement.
{"formula": "Li4CeY3S8", "space_group": "R-3m", "property": "electric field gradients and quadrupole couplings", "method": {"name": "r²SCAN", "program": "dft", "known_error": "In our tests on 74 crystals, none a known magnet or with a U, 83 quadrupole couplings lay typically 10% from the measured ones, but small ones can be far off, and in four salts with nearly degenerate d orbitals Fe's Mössbauer splittings were mostly 1.6 to 3 times too large."}, "notes": ["The gradients are for atoms at rest. Vzz is the tensor's principal value of largest size. A coupling is the size of eQVzz/h, for the isotope's tabulated quadrupole moment Q (Stone, IAEA, INDC(NDS)-0833, 2021). A site's number counts its element's sites in the structure's order.", "Spin–orbit coupling is left out, which can move the gradients at and beside Ce. In our tests it moved some heavy elements' by next to nothing, and Bi's in Bi₂Se₃ by over half.", "The gradients are those of the magnetic state, whose order, uneven filling of the orbitals or slight distortion can give a site a gradient or an asymmetry that the structure's symmetry forbids. Where it makes a site's atoms differ, the largest is given. An NQR line leaves out the hyperfine field of that order, which would split it.", "The remaining notes are on the crystal's structure and ground state.", "r²SCAN leaves the 4f electron of trivalent Ce at the Fermi level, which can make an insulator a metal. A partly filled 4f shell has several states in r²SCAN, and a calculation can end in one that is up to 0.1 eV per atom above the lowest.", "Beside the open 4f shell of trivalent Ce, Eu or Yb, the gap in r²SCAN usually opens at the 4f levels, and was 4 to 8 times too narrow in our tests on five oxides.", "r²SCAN can choose the wrong magnetic order, or give one to a crystal that really has none."], "caution": "The crystal's structure or ground state is in some doubt; see the notes after the results.", "structure": {"cell": {"a": 7.916, "c": 18.549}, "sites": [["Li", "3a", 0, 0, 0], ["Li", "9e", 0.5, 0, 0], ["Ce", "3b", 0, 0, 0.5], ["Y", "9d", 0.5, 0, 0.5], ["S", "6c", 0, 0, 0.2496], ["S", "18h", 0.1622, 0.8378, 0.0827]], "relaxed_in": "r²SCAN", "starting_structure": "a calculated one from the Alexandria database"}, "values": {"sites": {"Li1": {"Vzz_1e21_V_per_m2": 0.018, "asymmetry": 0.0, "Vzz_axis": "along c", "isotope": "7Li", "quadrupole_coupling_size_MHz": 0.018, "highest_NQR_line_MHz": 0.009}, "Li2": {"Vzz_1e21_V_per_m2": 0.03, "asymmetry": 0.01, "Vzz_axis": "at 67° to its shortest bond (to S)", "isotope": "7Li", "quadrupole_coupling_size_MHz": 0.029, "highest_NQR_line_MHz": 0.015}, "Ce": {"Vzz_1e21_V_per_m2": null}, "Y": {"Vzz_1e21_V_per_m2": 1.37, "asymmetry": 0.3}, "S1": {"Vzz_1e21_V_per_m2": -0.64, "asymmetry": 0.0, "isotope": "33S", "quadrupole_coupling_size_MHz": 1.07, "highest_NQR_line_MHz": 0.534}, "S2": {"Vzz_1e21_V_per_m2": -1.4, "asymmetry": 0.44, "isotope": "33S", "quadrupole_coupling_size_MHz": 2.35, "highest_NQR_line_MHz": 1.21}}}, "ground_state": {"method": "r²SCAN", "program": "dft", "energy_above_hull_meV_per_atom": 15, "magnetic_order": "ferromagnetic", "kind_of_order_is_decided_in_this_method": false}, "notes_on_the_results": {"notes": ["In 10²¹ V/m², Vzz comes out as +3.57 (asymmetry 0.00) at Ce. That isn't given as a value, since the f shell may be partly filled, and this calculation can't be relied on for which of its orbitals are filled.", "The remaining notes are on the crystal's structure and ground state.", "The magnetic order is undecided, since the lowest states are too close to rank with confidence. The spins lie 7.7 Å or more apart and hardly couple, so they would be paramagnetic at all but the lowest temperatures."]}, "run_times": {"this_property": ["r²SCAN single point with electric field gradients (16 atoms, 128 k-points, spin-polarised): 14 s on 16 vCPUs (Intel Xeon)."]}}